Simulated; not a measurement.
{"series": "ZnO with n Li on cation sites and n Sc on cation sites, in a cell of 48 formula units, stress-free", "what_changes": "the number n", "about": "These values are gathered from the members' own records, and the series may have further members that aren't given here. A pair of members is compared in the methods that have both. The methods disagree on it if two put it in opposite orders, each by more than any stated margin, and it's otherwise too close to tell if one is within that margin. Signs are counted likewise. A percentage is null where the mean size is within the margin. Agreement between methods doesn't show that they're right.", "quantities": [{"quantity": "the rock salt phase's energy over the wurtzite phase's, in meV per formula unit", "methods_and_checks": ["DFT, from structures that the learned potential PET-MAD proposed. Each semilocal functional has its own relaxations, and any other method is a single point on those of r²SCAN+rVV10. Rock salt's cations are always quasi-random. The nearest checks against measurements follow, for r²SCAN+rVV10. The dopant's share past which rock salt is lower than wurtzite, against where it first appears in films: 33% off on 4 values (mark 25%). This missed our marks. It's 49% against 35 to 40% in AlScN, 37% against 58% in ZnMgO, and 19% against 30% in AlCrN."], "members": [{"member": "n = 0 (Zn48O48)", "r²SCAN+rVV10": 151.7, "r²SCAN": 205.9, "PBEsol": 224.2, "LDA": 216.7, "HSE06": 263.4, "RPA@r²SCAN": 161.8}, {"member": "n = 2 (Zn44Li2Sc2O48)", "r²SCAN+rVV10": 103.0, "r²SCAN": 155.5, "PBEsol": 172.7, "LDA": 160.2, "HSE06": 209.9}, {"member": "n = 4 (Zn40Li4Sc4O48)", "r²SCAN+rVV10": 36.5, "r²SCAN": 87.6, "PBEsol": 104.6, "LDA": 86.5, "HSE06": 138.8}, {"member": "n = 8 (Zn32Li8Sc8O48)", "r²SCAN+rVV10": -56.3, "r²SCAN": -10.8, "PBEsol": 3.8, "LDA": -20.0, "HSE06": 31.8}, {"member": "n = 12 (Zn24Li12Sc12O48)", "r²SCAN+rVV10": -134.7, "r²SCAN": -94.3, "PBEsol": -82.5, "LDA": -110.9, "HSE06": -58.9}], "agreement": {"margin": 2.0, "all methods": {"on_each_member's_sign": {"agree": 4, "disagree": 1}, "on_each_pair's_order": {"agree": 10, "disagree": 0}}, "r²SCAN against r²SCAN+rVV10": {"on_each_member's_sign": {"agree": 5, "disagree": 0}, "on_each_pair's_order": {"agree": 10, "disagree": 0}, "mean_difference": 48.7, "mean_absolute_difference_as_percent_of_the_mean_size": 50.5, "mean_absolute_difference_in_changes_between_members_as_percent_of_their_mean_size": 4.7}, "PBEsol against r²SCAN+rVV10": {"on_each_member's_sign": {"agree": 4, "disagree": 1}, "on_each_pair's_order": {"agree": 10, "disagree": 0}, "mean_difference": 64.5, "mean_absolute_difference_as_percent_of_the_mean_size": 66.9, "mean_absolute_difference_in_changes_between_members_as_percent_of_their_mean_size": 6.9}, "LDA against r²SCAN+rVV10": {"on_each_member's_sign": {"agree": 5, "disagree": 0}, "on_each_pair's_order": {"agree": 10, "disagree": 0}, "mean_difference": 46.5, "mean_absolute_difference_as_percent_of_the_mean_size": 48.2, "mean_absolute_difference_in_changes_between_members_as_percent_of_their_mean_size": 14.1}, "HSE06 against r²SCAN+rVV10": {"on_each_member's_sign": {"agree": 4, "disagree": 1}, "on_each_pair's_order": {"agree": 10, "disagree": 0}, "mean_difference": 97.0, "mean_absolute_difference_as_percent_of_the_mean_size": 100.5, "mean_absolute_difference_in_changes_between_members_as_percent_of_their_mean_size": 12.4}}}, {"quantity": "the wurtzite phase's gap, in eV", "methods_and_checks": ["DFT, from structures that the learned potential PET-MAD proposed. Each semilocal functional has its own relaxations, and any other method is a single point on those of r²SCAN+rVV10. The gap counts a defect's level. The nearest checks against measurements follow. The HSE06 gap, against AlScN, AlBN, AlYN and ZnMgO films: 12% off on 13 values (mark 10%); the changes are 39% off; 7 of 8 go the right way. This missed our marks."], "members": [{"member": "n = 0 (Zn48O48)", "r²SCAN+rVV10": 1.21, "r²SCAN": 1.26, "PBEsol": 0.72, "LDA": 0.81, "HSE06": 2.57, "G₀W₀@r²SCAN": 3.09}, {"member": "n = 2 (Zn44Li2Sc2O48)", "r²SCAN+rVV10": 1.37, "r²SCAN": 1.42, "PBEsol": 0.9, "LDA": 0.98, "HSE06": 2.69}, {"member": "n = 4 (Zn40Li4Sc4O48)", "r²SCAN+rVV10": 1.48, "r²SCAN": 1.52, "PBEsol": 1.02, "LDA": 1.09, "HSE06": 2.77}, {"member": "n = 8 (Zn32Li8Sc8O48)", "r²SCAN+rVV10": 1.81, "r²SCAN": 1.84, "PBEsol": 1.36, "LDA": 1.45, "HSE06": 3.02}, {"member": "n = 12 (Zn24Li12Sc12O48)", "r²SCAN+rVV10": 1.95, "r²SCAN": 2.02, "PBEsol": 1.54, "LDA": 1.63, "HSE06": 3.09}], "agreement": {"margin": 0.03, "all methods": {"on_each_member's_sign": {"agree": 5, "disagree": 0}, "on_each_pair's_order": {"agree": 10, "disagree": 0}}, "r²SCAN against r²SCAN+rVV10": {"on_each_member's_sign": {"agree": 5, "disagree": 0}, "on_each_pair's_order": {"agree": 10, "disagree": 0}, "mean_difference": 0.048, "mean_absolute_difference_as_percent_of_the_mean_size": 3.1, "mean_absolute_difference_in_changes_between_members_as_percent_of_their_mean_size": 4.7}, "PBEsol against r²SCAN+rVV10": {"on_each_member's_sign": {"agree": 5, "disagree": 0}, "on_each_pair's_order": {"agree": 10, "disagree": 0}, "mean_difference": -0.456, "mean_absolute_difference_as_percent_of_the_mean_size": 29.2, "mean_absolute_difference_in_changes_between_members_as_percent_of_their_mean_size": 9.4}, "LDA against r²SCAN+rVV10": {"on_each_member's_sign": {"agree": 5, "disagree": 0}, "on_each_pair's_order": {"agree": 10, "disagree": 0}, "mean_difference": -0.372, "mean_absolute_difference_as_percent_of_the_mean_size": 23.8, "mean_absolute_difference_in_changes_between_members_as_percent_of_their_mean_size": 9.9}, "HSE06 against r²SCAN+rVV10": {"on_each_member's_sign": {"agree": 5, "disagree": 0}, "on_each_pair's_order": {"agree": 10, "disagree": 0}, "mean_difference": 1.26, "mean_absolute_difference_as_percent_of_the_mean_size": 80.8, "mean_absolute_difference_in_changes_between_members_as_percent_of_their_mean_size": 28.6}}}, {"quantity": "the barrier to uniform reversal by the layered hexagonal structure, in meV per formula unit", "methods_and_checks": ["DFT, from structures that the learned potential PET-MAD proposed. Each semilocal functional has its own relaxations, and any other method is a single point on those of r²SCAN+rVV10. A barrier is its top over the starting state, so it leaves out the larger climb from any lower structure on the way. Barriers have no measured values. The nearest checks against measurements follow, for r²SCAN+rVV10. The steepest slope of a uniform reversal's energy against its polarisation, in stress-free cells, against alloy films' coercive fields: 4.0 times as large on 9 values (mark 50%). This missed our marks. In clamped AlScN it's 6 times. Films switch by nuclei and moving walls. That slope's relative changes, against those of coercive fields: the changes are 39% off; 12 of 14 go the right way. This met our marks."], "members": [{"member": "n = 0 (Zn48O48)", "r²SCAN+rVV10": 107.6, "r²SCAN": 118.8, "PBEsol": 121.7, "LDA": 124.4, "HSE06": 131.2, "RPA@r²SCAN": 106.7}, {"member": "n = 2 (Zn44Li2Sc2O48)", "r²SCAN+rVV10": 80.0, "r²SCAN": 90.8, "PBEsol": 94.1, "LDA": 94.2, "HSE06": 101.9}, {"member": "n = 4 (Zn40Li4Sc4O48)", "r²SCAN+rVV10": 48.3, "r²SCAN": 58.6, "PBEsol": 62.3, "LDA": 59.8, "HSE06": 67.6}, {"member": "n = 8 (Zn32Li8Sc8O48)", "r²SCAN+rVV10": 22.1, "r²SCAN": 28.5, "PBEsol": 30.6, "LDA": 28.3, "HSE06": 33.1}, {"member": "n = 12 (Zn24Li12Sc12O48)", "note": "No value, as the reversed state flattened into the non-polar layered structure."}], "agreement": {"margin": 2.0, "all methods": {"on_each_member's_sign": {"agree": 4, "disagree": 0}, "on_each_pair's_order": {"agree": 6, "disagree": 0}}, "r²SCAN against r²SCAN+rVV10": {"on_each_member's_sign": {"agree": 4, "disagree": 0}, "on_each_pair's_order": {"agree": 6, "disagree": 0}, "mean_difference": 9.68, "mean_absolute_difference_as_percent_of_the_mean_size": 15.0, "mean_absolute_difference_in_changes_between_members_as_percent_of_their_mean_size": 5.2}, "PBEsol against r²SCAN+rVV10": {"on_each_member's_sign": {"agree": 4, "disagree": 0}, "on_each_pair's_order": {"agree": 6, "disagree": 0}, "mean_difference": 12.7, "mean_absolute_difference_as_percent_of_the_mean_size": 19.7, "mean_absolute_difference_in_changes_between_members_as_percent_of_their_mean_size": 5.9}, "LDA against r²SCAN+rVV10": {"on_each_member's_sign": {"agree": 4, "disagree": 0}, "on_each_pair's_order": {"agree": 6, "disagree": 0}, "mean_difference": 12.2, "mean_absolute_difference_as_percent_of_the_mean_size": 18.9, "mean_absolute_difference_in_changes_between_members_as_percent_of_their_mean_size": 12.0}, "HSE06 against r²SCAN+rVV10": {"on_each_member's_sign": {"agree": 4, "disagree": 0}, "on_each_pair's_order": {"agree": 6, "disagree": 0}, "mean_difference": 18.9, "mean_absolute_difference_as_percent_of_the_mean_size": 29.4, "mean_absolute_difference_in_changes_between_members_as_percent_of_their_mean_size": 14.0}}}, {"quantity": "the barrier on the lowest free path found, in meV per formula unit", "methods_and_checks": ["DFT, from structures that the learned potential PET-MAD proposed. Each semilocal functional has its own relaxations, and any other method is a single point on those of r²SCAN+rVV10. A barrier is its top over the starting state, so it leaves out the larger climb from any lower structure on the way. On a free path the rows of atoms needn't reverse in step, so its barrier depends on the cell's size. The main method is r²SCAN+rVV10. The other methods have only the saddle that is highest in the main one. Barriers have no measured values. The nearest checks against measurements follow, for r²SCAN+rVV10. The steepest slope of a uniform reversal's energy against its polarisation, in stress-free cells, against alloy films' coercive fields: 4.0 times as large on 9 values (mark 50%). This missed our marks. In clamped AlScN it's 6 times. Films switch by nuclei and moving walls. That slope's relative changes, against those of coercive fields: the changes are 39% off; 12 of 14 go the right way. This met our marks."], "members": [{"member": "n = 0 (Zn48O48)", "r²SCAN+rVV10": 66.9, "r²SCAN": 61.9, "PBEsol": 59.8, "LDA": 67.2, "HSE06": 55.7}, {"member": "n = 2 (Zn44Li2Sc2O48)", "r²SCAN+rVV10": 61.4, "r²SCAN": 56.5, "PBEsol": 54.7, "LDA": 61.8, "HSE06": 50.4}, {"member": "n = 4 (Zn40Li4Sc4O48)", "note": "Its own record lists a doubt. In r²SCAN and PBEsol no saddle was found near the free path's top, so it has no value there.", "r²SCAN+rVV10": 44.9, "LDA": 55.9, "HSE06": 64.2}, {"member": "n = 8 (Zn32Li8Sc8O48)", "r²SCAN+rVV10": 18.5, "r²SCAN": 24.9, "PBEsol": 27.1, "LDA": 24.7, "HSE06": 30.0}, {"member": "n = 12 (Zn24Li12Sc12O48)", "note": "No value, for a reason that its own record gives."}], "agreement": {"margin": 2.0, "all methods": {"on_each_member's_sign": {"agree": 4, "disagree": 0}, "on_each_pair's_order": {"agree": 4, "disagree": 2}}, "LDA against r²SCAN+rVV10": {"on_each_member's_sign": {"agree": 4, "disagree": 0}, "on_each_pair's_order": {"agree": 6, "disagree": 0}, "mean_difference": 4.47, "mean_absolute_difference_as_percent_of_the_mean_size": 9.3, "mean_absolute_difference_in_changes_between_members_as_percent_of_their_mean_size": 23.4}, "HSE06 against r²SCAN+rVV10": {"on_each_member's_sign": {"agree": 4, "disagree": 0}, "on_each_pair's_order": {"agree": 4, "disagree": 2}, "mean_difference": 2.15, "mean_absolute_difference_as_percent_of_the_mean_size": 27.6, "mean_absolute_difference_in_changes_between_members_as_percent_of_their_mean_size": 70.5}, "r²SCAN against r²SCAN+rVV10": {"on_each_member's_sign": {"agree": 3, "disagree": 0}, "on_each_pair's_order": {"agree": 3, "disagree": 0}, "mean_difference": -1.17, "mean_absolute_difference_as_percent_of_the_mean_size": 11.1, "mean_absolute_difference_in_changes_between_members_as_percent_of_their_mean_size": 23.6}, "PBEsol against r²SCAN+rVV10": {"on_each_member's_sign": {"agree": 3, "disagree": 0}, "on_each_pair's_order": {"agree": 3, "disagree": 0}, "mean_difference": -1.73, "mean_absolute_difference_as_percent_of_the_mean_size": 15.3, "mean_absolute_difference_in_changes_between_members_as_percent_of_their_mean_size": 32.4}}}, {"quantity": "the polarisation that reverses by the layered hexagonal structure, in μC/cm²", "methods_and_checks": ["DFT, from structures that the learned potential PET-MAD proposed. Each semilocal functional has its own relaxations, and any other method is a single point on those of r²SCAN+rVV10. The nearest checks against measurements follow, for r²SCAN+rVV10. The polarisation, against the remanent one of AlScN, AlBN, AlYN, AlGdN, GaScN and ZnMgO films: 7% off on 15 values (mark 10%); the changes are 37% off; 6 of 6 go the right way. This met our marks."], "members": [{"member": "n = 0 (Zn48O48)", "r²SCAN+rVV10": 85.4, "r²SCAN": 84.9, "PBEsol": 85.6, "LDA": 88.3}, {"member": "n = 2 (Zn44Li2Sc2O48)", "r²SCAN+rVV10": 83.8, "r²SCAN": 83.3, "PBEsol": 84.3, "LDA": 86.8}, {"member": "n = 4 (Zn40Li4Sc4O48)", "r²SCAN+rVV10": 76.9, "r²SCAN": 76.8, "PBEsol": 78.0, "LDA": 80.1}, {"member": "n = 8 (Zn32Li8Sc8O48)", "r²SCAN+rVV10": 65.3, "r²SCAN": 67.0, "PBEsol": 68.6, "LDA": 68.6}, {"member": "n = 12 (Zn24Li12Sc12O48)", "note": "No value, as the reversed state flattened into the non-polar layered structure."}], "agreement": {"margin": 0.3, "all methods": {"on_each_member's_sign": {"agree": 4, "disagree": 0}, "on_each_pair's_order": {"agree": 6, "disagree": 0}}, "r²SCAN against r²SCAN+rVV10": {"on_each_member's_sign": {"agree": 4, "disagree": 0}, "on_each_pair's_order": {"agree": 6, "disagree": 0}, "mean_difference": 0.15, "mean_absolute_difference_as_percent_of_the_mean_size": 0.9, "mean_absolute_difference_in_changes_between_members_as_percent_of_their_mean_size": 10.4}, "PBEsol against r²SCAN+rVV10": {"on_each_member's_sign": {"agree": 4, "disagree": 0}, "on_each_pair's_order": {"agree": 6, "disagree": 0}, "mean_difference": 1.27, "mean_absolute_difference_as_percent_of_the_mean_size": 1.6, "mean_absolute_difference_in_changes_between_members_as_percent_of_their_mean_size": 14.7}, "LDA against r²SCAN+rVV10": {"on_each_member's_sign": {"agree": 4, "disagree": 0}, "on_each_pair's_order": {"agree": 6, "disagree": 0}, "mean_difference": 3.1, "mean_absolute_difference_as_percent_of_the_mean_size": 4.0, "mean_absolute_difference_in_changes_between_members_as_percent_of_their_mean_size": 2.1}}}]}